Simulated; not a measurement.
{"formula": "La3MnIn3Ge2", "space_group": "P-62m", "property": "Bader charges", "method": {"name": "r²SCAN, with Bader's analysis of the density", "program": "our DFT code", "known_error": "In our tests on over 100 crystals, our DFT code's and VASP's mean charges of an element differed by 0.01 e in the median, and by about 0.3 e at most, in perchlorates, where our DFT code's match a calculation with all the electrons."}, "notes": ["A Bader charge is not an oxidation state: in a salt it's usually smaller, and in an alloy it also counts how the atoms share the space.", "Our own script averages the atoms' charges, and gives any maximum of the density on a bond between two like atoms of a non-metal or metalloid to those atoms.", "Electrons between the atoms, as in an electride, count as an atom's unless the density has a maximum there.", "The remaining notes are on the crystal's structure and ground state.", "r²SCAN can give a metal moments that are too large, or that the real one lacks, and can choose the wrong order."], "structure": {"cell": {"a": 7.649, "c": 4.473}, "sites": [["La", "3f", 0.4093, 0, 0], ["Mn", "1a", 0, 0, 0], ["In", "3g", 0.7586, 0, 0.5], ["Ge", "2d", "1/3", "2/3", 0.5]], "relaxed_in": "r²SCAN", "starting_structure": "a calculated one from the Alexandria database"}, "values": {"mean_charges_e": {"La": 1.35, "Mn": -0.08, "In": -0.41, "Ge": -1.36}, "mean_basin_volumes_Å3": {"La": 24.0, "Mn": 18.5, "In": 26.4, "Ge": 28.5}}, "ground_state": {"method": "r²SCAN", "program": "our DFT code", "energy_above_hull_meV_per_atom": 24, "magnetic_order": "antiferromagnetic"}, "run_times": {"this_property": ["Our DFT code, r²SCAN single point with Bader charges (18 atoms, 294 k-points, spin-polarised): 34 s on 16 vCPUs (AMD EPYC)."]}}